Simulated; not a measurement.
{"formula": "SrMnNiP2", "space_group": "I-4m2", "property": "surface energy and work function", "of": {"face": "(1 0 1)", "terminations": ["half a plane of Sr, with Mn at 0.92 Å beneath it as cut", "half a plane of Sr, with Ni at 0.92 Å beneath it as cut"]}, "method": {"name": "r²SCAN on a slab", "program": "dft", "known_error": "In our r²SCAN tests on four faces of Fe and Ni, work functions were 0.25 to 1.0 eV too low, and Fe's mean surface energy matched measurement; other magnets' are untested."}, "notes": ["The slab was started in the crystal's magnetic order, and no other was tried at the face.", "The surface stress is rough: in our test on one face of a metal, it went from 0.8 to 1.9 N/m with the mesh and the thickness.", "The moments are sizes, for each element's outermost atoms, however deep those lie. Each is within a sphere whose radius is about 0.4 of its atom's shortest bond, so a change in that bond at the face changes the value by that alone.", "The cut leaves half of one plane on each side, and a face that ends in a whole plane can have very different values.", "The cut breaks 16.5 Sr–P (3.25 Å), 8.3 Mn–Ni (2.75 Å), 4.1 Mn–P (2.30 Å) and 4.1 Ni–P (2.30 Å) bonds per nm², for the two new faces together.", "The slab's two sides differ, so its energy and stress are their means, and any pair of numbers is in the order of the terminations.", "The slab is bare and stoichiometric. A learned potential (PET-OMat) chose its cut and starting positions, from which r²SCAN relaxed it, with its middle held. A reconstruction may have been missed, and no other thickness was tried.", "The remaining notes are on the crystal's structure and ground state.", "r²SCAN can give a metal moments that are too large, or that the real one lacks, and can choose the wrong order."], "caution": "Some of these results are doubtful; see the notes after them.", "values": {"mean_surface_energy_J_per_m2": 1.09, "work_function_eV": [2.39, 2.66], "mean_tensile_surface_stress_averaged_over_directions_N_per_m": 0.3, "outer_atoms_move_out_from_slab_middle_A": [{"Sr": -0.31}, {"Sr": -0.32}], "moment_within_spheres_of_topmost_atoms_μB": [{"Mn": 3.56}, {"Mn": 2.92}], "their_moment_within_spheres_in_the_crystal_μB": [{"Mn": 3.16}, {"Mn": 3.16}]}, "structure": {"cell": {"a": 3.894, "c": 11.815}, "sites": [["Sr", "2a", 0, 0, 0], ["Mn", "2c", 0, 0.5, 0.25], ["Ni", "2d", 0, 0.5, 0.75], ["P", "4e", 0, 0, 0.3542]], "relaxed_in": "r²SCAN", "starting_structure": "a calculated one from the Open Quantum Materials Database", "slab": {"atoms": 30, "thickness_A": 11.1, "surface_cell": {"a": 6.52, "b": 7.79, "gamma": 72.6}}}, "ground_state": {"method": "r²SCAN", "program": "dft", "energy_above_hull_meV_per_atom": 38, "magnetic_order": "ferromagnetic"}, "notes_on_the_results": {"notes": ["Those differ slightly, which adds to the error of any difference between the runs, and can by itself fail a check.", "Another cut of this face gives 1.01 J/m², as the mean of its two sides."]}, "run_times": {"this_property": ["The learned potential PET-OMat, first guess at the structure, which DFT may not use (5 atoms): 15 s on 4 vCPUs (AMD EPYC).", "The learned potential PET-OMat, screening and relaxations of candidate slabs, 3 runs (at most 96 atoms): from 32 s (1 face) to 1.7 min (12 faces) on 16 vCPUs (AMD EPYC), summing to 2.9 min.", "r²SCAN relaxation in a fixed cell, 4 runs (spin-polarised, cell with vacuum): from 54 s (20 atoms, 49 k-points, 5 steps) to 2.3 min (30 atoms, 30 k-points, 6 steps) on 16 vCPUs, summing to 5.4 min.", "r²SCAN single point (20 atoms, 100 k-points, spin-polarised, cell with vacuum): 94 s on 16 vCPUs (AMD EPYC).", "r²SCAN single point, 7 runs (spin-polarised): from 36 s (10 atoms, 1,100 k-points) to 2.8 min (30 atoms, 63 k-points, cell with vacuum) on 16 vCPUs, summing to 8.4 min.", "Together these used 4.9 vCPU-hours.", "These runs were for 4 cuts of its faces together."]}}